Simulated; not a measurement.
{"material": "amorphous SiO₂/largely crystalline HfO₂ with an oxide layer of 50% Pa and 50% Ta, at 3.6×10¹⁴ cations/cm²", "family": "thinner and thicker dipole layers between amorphous silica and largely crystalline hafnia", "design": {"dopant": "Ta", "codopant": "Pa", "share": 50, "cations": 4}, "added_cations_1e14_per_cm2": {"Pa": 1.81, "Ta": 1.81}, "method": "Learned potentials made this structure. NEP89 quenched the two films, and PET-MAD relaxed them, and then, with every mass set to 25 u, melted the middle of the stack at 5000 K, held it at 3200 K for 4.5 ps, cooled it to 1400 K in 9 ps and then to 100 K, and relaxed it. r²SCAN at 500 eV (PAW, Γ point, dipole correction) then relaxed it for up to 12 steps, towards 0.12 eV/Å. Atoms tagged 0 stayed where the potentials put them, and those tagged 2 moved as one body. The undoped stacks' and crystalline oxides' values were calculated beforehand in the DFT code, with the same PAW files. A threshold shift is the vacuum step of a blank, which is the same stack with a layer of HfO₂, less this stack's. The blank's layer has as many cations as this one. What HSE06 adds to the blank is taken from a blank with eight. No cell was tested for whether bonds still join the silica to the hafnia.", "check_against_measurements": "At this dose the method failed its check. With La, Al and Y, mean shifts from the blank were 0.165 V off, where predicting no shift gives 0.166, though the three came out in the measured order. From the stack with no layer, which wasn't the check's zero, they were 0.05 V off. The measured values were interpolated or scaled from other doses, and the other elements and quantities are unchecked at this one. No measured shift was compared for Pa. Measured with Ta alone, in other stacks: about +0.1 V from a cap of unknown dose (Sato et al., VLSI Symposium 2008).", "limits": "There is no silicon channel, gate metal or fixed charge, and the layer was put at the interface by hand. The potentials have no explicit long-range electrostatics. PET-MAD's energies favour large dipoles more than r²SCAN's do, so it probably exaggerates differences between layers. The slab's free faces can set its gap. The melt's height is fixed by an assumed volume for each oxide, which the added thickness mostly repeats.", "note": "This is one small glass. Its step scatters from glass to glass by 0.6 to 1.2 V, depending on the layer, so only the mean of many is a prediction. A state's shares are as the DFT code divides it among the atoms, and another division would give other shares.", "zero_of_the_shifts": "The blank only adds HfO₂ to HfO₂, which should shift nothing, yet its vacuum step lies 0.21 ± 0.05 V from that of the stack with no layer, for an unknown cause. So the zero of these shifts is unsure by about that much, and those from the blank were mostly more negative than the measured ones.", "threshold_shift_of_all_cells_V": {"mean": -0.216, "standard_error": 0.064, "cells": 125, "mean_from_the_stack_with_no_layer": -0.003}, "r2SCAN": {"vacuum_step_hafnia_less_silica_eV": -0.802, "slab_gap_eV": 2.919, "highest_filled_state_shares": {"O": 0.95, "Si": 0.0, "Hf": 0.05, "Ta": 0.0, "Pa": 0.0}, "lowest_empty_state_shares": {"O": 0.09, "Si": 0.0, "Hf": 0.01, "Ta": 0.0, "Pa": 0.9}, "threshold_shift_V": 0.117, "largest_force_left_eV_per_angstrom": 0.046, "dopants": {"Pa": {"effective_coordination_number": 5.67, "oxygen_bond_angstrom": 2.182, "share_of_its_oxygens_on_Si": 0.17, "share_of_its_oxygens_on_Hf": 0.92}, "Ta": {"effective_coordination_number": 5.44, "oxygen_bond_angstrom": 1.957, "share_of_its_oxygens_on_Si": 0.67, "share_of_its_oxygens_on_Hf": 0.5}}, "Si_O_Si_bridges": 40, "oxygens_on_one_Si": 16, "O_O_bonds": 0}, "structure_from_the_learned_potentials": {"cell_angstrom": [10.5, 10.5, 28.0], "elements": "O O O Si O Si Si Si O O O O O O Si O Si Si O O O O O O Si O Si O O Si Si Si O Si O O O Si Si O O O O O O O O Si O O O Si O Si O O O O O O Si O Si O Si O Si O Si O Si O O O O O O O Hf O O O O O O Hf Hf Hf O Hf O Hf O O Hf O O O O O O O O O O Hf O O Hf O O O O Hf O Hf Hf O O O O Hf O Hf O O Hf O O O Hf Hf O O Hf Hf Hf Hf O Hf Hf O O Hf O O O O O Ta O Pa O O O O Ta Pa", "tags": "10100011111111100111100011000101010111110011101110101110000000100111000011211211212212221111122212121121122211221111222221211221111121222221222111111111111111", "positions_angstrom": [[5.189, 7.724, 11.406], [4.009, 0.845, 5.636], [5.877, 2.564, 17.178], [4.506, 9.771, 5.751], [3.148, 3.468, 6.103], [2.521, 4.906, 6.7], [2.982, 4.861, 9.642], [9.052, 2.969, 9.097], [5.558, 10.489, 12.129], [1.007, 7.901, 9.976], [2.141, 9.199, 11.934], [7.401, 8.169, 17.988], [1.459, 5.014, 10.227], [9.354, 5.189, 10.918], [3.082, 1.569, 14.718], [4.399, 2.02, 7.996], [7.486, 9.611, 5.942], [4.149, 2.076, 9.574], [2.659, 0.827, 13.331], [3.66, 0.603, 10.148], [7.598, 8.444, 12.159], [7.993, 0.663, 5.801], [10.472, 0.589, 6.185], [8.596, 8.468, 5.528], [8.966, 9.016, 11.549], [6.741, 5.747, 10.523], [9.773, 7.464, 6.084], [3.448, 8.718, 5.04], [9.188, 4.302, 8.213], [5.236, 0.382, 10.631], [3.411, 1.947, 6.698], [7.814, 4.604, 10.93], [0.634, 7.739, 5.194], [0.203, 4.228, 10.963], [2.069, 1.305, 7.357], [1.784, 9.247, 14.682], [1.847, 6.683, 12.414], [2.635, 9.721, 13.356], [1.187, 7.929, 11.602], [7.742, 3.321, 9.945], [2.666, 6.396, 5.992], [0.243, 10.16, 8.581], [9.053, 8.784, 9.947], [3.268, 3.316, 10.018], [8.941, 9.659, 15.268], [9.349, 5.873, 6.011], [5.959, 9.83, 9.66], [1.978, 6.242, 13.999], [3.311, 6.83, 14.749], [8.902, 1.745, 8.079], [5.604, 1.948, 10.32], [9.834, 4.478, 6.725], [4.085, 5.814, 10.318], [7.45, 3.809, 13.928], [10.362, 2.898, 10.057], [1.863, 9.152, 6.88], [10.144, 7.732, 7.661], [6.03, 9.548, 5.169], [9.42, 3.087, 5.919], [0.948, 4.583, 6.874], [9.185, 1.55, 6.479], [3.348, 5.159, 8.057], [5.449, 6.675, 10.17], [7.209, 9.273, 7.505], [2.166, 7.961, 5.765], [7.278, 2.209, 14.408], [10.377, 8.621, 9.011], [9.987, 1.783, 14.262], [1.078, 0.036, 7.241], [4.611, 9.432, 7.348], [5.838, 8.989, 8.303], [5.655, 7.423, 8.692], [10.461, 3.861, 16.363], [6.201, 4.674, 14.352], [1.677, 4.354, 22.908], [2.51, 2.529, 17.982], [6.667, 5.836, 16.77], [4.116, 0.845, 22.958], [8.524, 0.553, 13.898], [8.143, 4.66, 18.38], [1.712, 2.607, 20.951], [8.872, 2.043, 18.168], [1.676, 0.854, 22.904], [6.929, 7.848, 22.909], [5.394, 7.654, 19.383], [5.554, 4.348, 21.435], [0.306, 4.35, 21.432], [8.222, 6.097, 22.532], [0.463, 4.319, 19.252], [5.762, 9.542, 18.64], [3.714, 9.642, 18.138], [1.755, 9.548, 18.78], [10.218, 8.23, 12.231], [4.119, 4.347, 22.959], [5.553, 0.846, 21.436], [9.367, 0.85, 22.96], [8.648, 7.155, 15.728], [1.714, 9.598, 20.95], [8.979, 0.054, 12.067], [9.37, 4.349, 22.958], [3.751, 0.43, 15.768], [0.613, 6.801, 14.694], [9.685, 2.601, 21.142], [8.854, 4.332, 14.623], [2.064, 7.887, 17.176], [8.22, 9.596, 22.534], [9.69, 9.602, 21.145], [4.437, 2.596, 21.145], [3.457, 8.842, 16.054], [0.714, 7.934, 19.365], [6.964, 6.099, 20.949], [9.688, 6.099, 21.139], [10.363, 6.326, 17.382], [4.056, 3.802, 17.932], [4.085, 9.1, 13.809], [8.873, 5.297, 16.558], [8.219, 2.598, 22.535], [4.439, 9.596, 21.142], [6.965, 9.593, 20.952], [6.928, 4.351, 22.905], [1.678, 7.847, 22.902], [5.138, 5.954, 15.385], [1.715, 6.095, 20.946], [7.142, 8.542, 15.898], [1.899, 4.661, 14.229], [4.439, 6.096, 21.142], [0.303, 0.852, 21.435], [5.96, 0.934, 19.333], [0.572, 10.015, 17.188], [5.683, 4.341, 19.221], [6.759, 6.297, 18.735], [1.349, 6.077, 18.775], [9.37, 7.847, 22.955], [5.132, 7.912, 16.443], [0.306, 7.848, 21.43], [5.557, 7.846, 21.435], [2.97, 6.096, 22.531], [2.969, 2.598, 22.534], [4.119, 7.846, 22.959], [7.104, 2.708, 18.801], [2.97, 9.595, 22.533], [6.962, 2.597, 20.952], [6.926, 0.847, 22.905], [5.749, 1.311, 15.576], [6.346, 10.278, 16.872], [0.706, 0.745, 19.352], [6.266, 7.49, 14.277], [4.089, 4.553, 16.209], [6.625, 10.115, 14.396], [5.847, 8.712, 12.863], [3.126, 5.4, 18.537], [0.452, 2.417, 18.063], [7.574, 3.887, 12.348], [1.772, 2.306, 15.281], [4.446, 2.383, 14.515], [0.329, 3.732, 12.5], [0.384, 3.44, 14.439], [0.096, 8.307, 16.032]]}, "structure_after_r2SCAN": {"cell_angstrom": [10.5, 10.5, 28.0], "elements": "O O O Si O Si Si Si O O O O O O Si O Si Si O O O O O O Si O Si O O Si Si Si O Si O O O Si Si O O O O O O O O Si O O O Si O Si O O O O O O Si O Si O Si O Si O Si O Si O O O O O O O Hf O O O O O O Hf Hf Hf O Hf O Hf O O Hf O O O O O O O O O O Hf O O Hf O O O O Hf O Hf Hf O O O O Hf O Hf O O Hf O O O Hf Hf O O Hf Hf Hf Hf O Hf Hf O O Hf O O O O O Ta O Pa O O O O Ta Pa", "tags": "10100011111111100111100011000101010111110011101110101110000000100111000011211211212212221111122212121121122211221111222221211221111121222221222111111111111111", "positions_angstrom": [[5.25, 7.776, 11.42], [4.009, 0.845, 5.636], [5.973, 2.786, 17.185], [4.506, 9.771, 5.751], [3.148, 3.468, 6.103], [2.521, 4.906, 6.7], [3.01, 4.894, 9.648], [9.068, 2.972, 9.105], [5.681, 10.585, 12.101], [1.047, 7.95, 9.979], [2.16, 9.319, 11.943], [7.48, 8.419, 17.99], [1.487, 5.058, 10.211], [9.392, 5.247, 10.87], [3.141, 1.733, 14.694], [4.399, 2.02, 7.996], [7.486, 9.611, 5.942], [4.171, 2.108, 9.576], [2.728, 0.97, 13.314], [3.71, 0.643, 10.186], [7.662, 8.55, 12.2], [7.993, 0.663, 5.801], [10.472, 0.589, 6.185], [8.596, 8.468, 5.528], [9.022, 9.099, 11.56], [6.773, 5.789, 10.508], [9.773, 7.464, 6.084], [3.448, 8.718, 5.04], [9.188, 4.302, 8.213], [5.302, 0.438, 10.607], [3.411, 1.947, 6.698], [7.859, 4.66, 10.917], [0.634, 7.739, 5.194], [0.231, 4.281, 10.945], [2.069, 1.305, 7.357], [1.843, 9.409, 14.693], [1.926, 6.796, 12.424], [2.685, 9.864, 13.35], [1.24, 8.023, 11.606], [7.774, 3.348, 9.97], [2.666, 6.396, 5.992], [0.243, 10.16, 8.581], [9.073, 8.805, 9.964], [3.303, 3.353, 10.027], [9.033, 9.853, 15.262], [9.349, 5.873, 6.011], [5.976, 9.85, 9.644], [2.047, 6.391, 14.023], [3.393, 6.972, 14.749], [8.902, 1.745, 8.079], [5.654, 1.995, 10.26], [9.834, 4.478, 6.725], [4.111, 5.85, 10.324], [7.524, 3.978, 13.945], [10.385, 2.933, 10.061], [1.863, 9.152, 6.88], [10.144, 7.732, 7.661], [6.03, 9.548, 5.169], [9.42, 3.087, 5.919], [0.948, 4.583, 6.874], [9.185, 1.55, 6.479], [3.348, 5.159, 8.057], [5.473, 6.71, 10.187], [7.209, 9.273, 7.505], [2.166, 7.961, 5.765], [7.346, 2.382, 14.43], [10.385, 8.626, 9.016], [10.002, 1.954, 14.226], [1.078, 0.036, 7.241], [4.611, 9.432, 7.348], [5.838, 8.989, 8.303], [5.655, 7.423, 8.692], [10.537, 4.05, 16.377], [6.278, 4.851, 14.367], [1.795, 4.621, 22.923], [2.605, 2.744, 17.985], [6.762, 6.091, 16.774], [4.234, 1.112, 22.973], [8.562, 0.698, 13.871], [8.242, 4.929, 18.39], [1.83, 2.874, 20.966], [8.971, 2.304, 18.222], [1.794, 1.121, 22.92], [7.047, 8.115, 22.924], [5.5, 7.914, 19.4], [5.672, 4.615, 21.45], [0.423, 4.617, 21.448], [8.34, 6.364, 22.548], [0.571, 4.587, 19.249], [5.852, 9.798, 18.657], [3.806, 9.868, 18.143], [1.847, 9.804, 18.796], [10.269, 8.301, 12.233], [4.237, 4.614, 22.974], [5.671, 1.113, 21.451], [9.484, 1.117, 22.976], [8.747, 7.384, 15.748], [1.832, 9.865, 20.966], [9.067, 0.144, 12.06], [9.487, 4.616, 22.973], [3.808, 0.61, 15.755], [0.712, 6.993, 14.732], [9.803, 2.868, 21.158], [8.923, 4.517, 14.636], [2.14, 8.089, 17.196], [8.338, 9.864, 22.549], [9.808, 9.869, 21.16], [4.555, 2.864, 21.16], [3.534, 9.042, 16.082], [0.8, 8.201, 19.374], [7.082, 6.366, 20.964], [9.806, 6.366, 21.154], [10.45, 6.573, 17.394], [4.148, 4.014, 17.972], [4.14, 9.246, 13.789], [8.972, 5.525, 16.575], [8.337, 2.866, 22.55], [4.556, 9.863, 21.158], [7.083, 9.86, 20.967], [7.046, 4.618, 22.92], [1.796, 8.114, 22.917], [5.222, 6.134, 15.404], [1.832, 6.362, 20.961], [7.202, 8.74, 15.903], [1.947, 4.811, 14.247], [4.557, 6.363, 21.157], [0.42, 1.119, 21.45], [6.056, 1.195, 19.342], [0.721, 10.253, 17.176], [5.784, 4.592, 19.234], [6.849, 6.547, 18.748], [1.457, 6.349, 18.783], [9.488, 8.114, 22.97], [5.196, 8.107, 16.444], [0.423, 8.115, 21.445], [5.675, 8.113, 21.45], [3.087, 6.363, 22.546], [3.086, 2.865, 22.549], [4.236, 8.113, 22.974], [7.194, 2.95, 18.82], [3.088, 9.862, 22.548], [7.08, 2.864, 20.968], [7.043, 1.114, 22.92], [5.812, 1.526, 15.589], [6.401, 10.495, 16.872], [0.798, 0.993, 19.362], [6.346, 7.655, 14.303], [4.183, 4.734, 16.242], [6.677, 10.28, 14.398], [5.896, 8.818, 12.86], [3.222, 5.625, 18.547], [0.552, 2.678, 18.112], [7.638, 4.002, 12.363], [1.807, 2.44, 15.25], [4.498, 2.562, 14.503], [0.385, 3.854, 12.495], [0.432, 3.593, 14.44], [0.172, 8.518, 16.05]]}, "run_times": ["melt and quench of 2 cells with the learned potential PET-MAD, 64 runs (158 atoms): 1,996 to 6,061 s each on 4 vCPUs (AMD EPYC, Intel Xeon).", "r²SCAN relaxation, 128 runs (158 atoms): 222 to 3,724 s each on 16 vCPUs (AMD EPYC, Intel Xeon).", "HSE06 single point, 4 runs (158 atoms): 370 to 707 s each on 16 vCPUs (AMD EPYC, Intel Xeon)."]}